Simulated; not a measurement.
{"formula": "Au2GeBr6", "space_group": "C2/c", "property": "Mössbauer parameters", "of": {"nucleus": "197Au"}, "method": {"name": "r²SCAN+rVV10", "program": "dft", "known_error": "Those of linear gold(I) were 11 to 38% too small, and those of square-planar gold(III) up to 1.9 mm/s off, most of all where the measured one is near zero."}, "notes": ["Spin–orbit coupling is left out, which can move the gradients at and beside Au. In our tests it moved some heavy elements' by next to nothing, and Bi's in Bi₂Se₃ by over half.", "The remaining notes are on the crystal's structure and ground state.", "In our tests on compounds of Rh, Ir, Pd, Pt or Au with oxygen or a halogen, the gap in r²SCAN+rVV10 was typically 30 to 50% narrower than HSE06's, which may itself be too wide."], "structure": {"cell": {"a": 11.796, "b": 19.686, "c": 5.698, "beta": 94.36}, "sites": [["Au", "8f", 0.1264, 0, 0.267], ["Ge", "4e", 0, 0.6425, 0.25], ["Br", "8f", 0.1064, 0.2888, 0.5303], ["Br", "8f", 0.1187, 0.4243, 0.9876], ["Br", "8f", 0.1316, 0.102, 0.518]], "relaxed_in": "r²SCAN+rVV10", "starting_structure": "a calculated one from the Alexandria database"}, "values": {"sites": {"Au": {"isomer_shift_mm_per_s": null, "quadrupole_splitting_mm_per_s": -2.82, "Vzz_1e21_V_per_m2": -26.5, "asymmetry": 0.12, "Vzz_axis": "towards a neighbouring Br"}}}, "ground_state": {"method": "r²SCAN+rVV10", "program": "dft", "energy_above_hull_meV_per_atom": 61, "magnetic_order": "none"}, "notes_on_the_results": {"notes": ["The parameters are for atoms at rest. Velocities are for the γ ray of 77.3 keV. The splitting has the sign of eQVzz, for the ground level's tabulated quadrupole moment Q of +547 mb (Stone, IAEA, INDC(NDS)-0833, 2021).", "At Au the isomer shift comes out as −0.71 mm/s.", "By Löwdin's projections in the DFT code, Au's d orbitals hold 9.75 electrons, and dxy + dx²−y² − (dxz + dyz)/2 − dz² is +0.18, with z along the axis of Vzz. These counts move charge from anions to cations, so they compare only between sites with like neighbours, and to about 0.03 electron. A positive imbalance makes Vzz more positive, but uneven p orbitals, which aren't counted, often outweigh it.", "The isomer shift is against a source in Pt, from the density at the nucleus by a straight line that is fitted to the measured shifts of 12 sites. It misses those by nearly a fifth of their range, so the shift isn't given as a value."]}, "run_times": {"this_property": ["r²SCAN+rVV10 single point with electric field gradients (18 atoms, 64 k-points): 26 s on 4 vCPUs (Intel Xeon).", "r²SCAN+rVV10 single point (18 atoms, 64 k-points): 22 s on 16 vCPUs (Intel Xeon).", "Together these used 7.6 vCPU-minutes."]}}